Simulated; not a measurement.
{"formula": "TiW6Cr", "space_group": "P4/mmm", "property": "orbital make-up of the electronic states", "method": {"name": "r²SCAN, with Löwdin's projections of the states", "program": "our DFT code", "known_error": "In our tests on 61 crystals, our DFT code and VASP agreed within 0.05 eV on a centre and 1 point on a share nine times in ten, but another choice of orbitals often changes a share by 10 to 60% of itself, and typically moves a centre by 0.1 eV, or by 0.3 for an early metal's d and 0.7 for a metal's p."}, "notes": ["Our DFT code projects the states on free atoms' orbitals, made orthogonal by Löwdin's method, and our own script averages over energy, so counts and shares are approximate.", "A shell's centre is the mean energy of the middle 80% of its filled states, over all its element's atoms, and its marks are the means around their 10% and 90% points. Its count includes its share of the bonds, so a formally empty shell has one too.", "Energies are from the Fermi level, and states are counted down to −17 eV. A shell may have gaps between its marks, so its centre is a mean and needn't be a level. Weight in a distant band can pull a mark far out, and the centre too.", "Densities of states are of both spins, and are converged to about 5%, except beside narrow peaks and in dips. Those at the Fermi level are averaged over about 0.1 eV, so beside a steep edge they take in its tail.", "The rest of the states lies in shells that aren't named, such as most elements' outer s, or in no orbital, as between the atoms. Most metals' empty p shells aren't projected on, so their neighbours' counts and shares take in part of that weight.", "These states are calculated without spin–orbit coupling, which would split W 5d.", "The remaining notes are on the crystal's structure and ground state.", "r²SCAN puts the magnetic metals Cr, Fe and Co too low in energy beside many of their compounds, so one that has been made can seem unstable, most of all where that element is among its competing phases."], "values": {"filled_shells": {"Ti 3d": {"electrons_per_atom": 2.9, "centre_eV": -1.83, "lower_mark_eV": -4.4, "upper_mark_eV": -0.5}, "W 5d": {"electrons_per_atom": 5.0, "centre_eV": -2.7, "lower_mark_eV": -4.7, "upper_mark_eV": -0.9}, "Cr 3d": {"electrons_per_atom": 5.2, "centre_eV": -1.95, "lower_mark_eV": -4.3, "upper_mark_eV": -0.7}}, "states_at_the_fermi_level_per_eV_per_atom": 0.38, "mean_states_per_eV_per_atom_in_ranges_from_the_fermi_level": {"−1.5 to 0 eV": 1.02, "−0.3 to 0 eV": 0.43, "0 to 0.3 eV": 0.37, "0 to 1.5 eV": 0.63}, "shares_at_the_fermi_level_percent": {"W 5d": 53, "Cr 3d": 13, "Ti 3d": 13, "the rest": 21}, "states_at_the_fermi_level_per_eV_per_atom_of_its_element": {"Ti 3d": 0.38, "W 5d": 0.26, "Cr 3d": 0.4}}, "structure": {"cell": {"a": 4.422, "c": 6.266}, "sites": [["Ti", "1a", 0, 0, 0], ["W", "1b", 0, 0, 0.5], ["W", "1c", 0.5, 0.5, 0], ["W", "4i", 0, 0.5, 0.2549], ["Cr", "1d", 0.5, 0.5, 0.5]], "relaxed_in": "r²SCAN", "starting_structure": "a calculated one from the Open Quantum Materials Database"}, "ground_state": {"method": "r²SCAN", "program": "our DFT code", "energy_above_hull_meV_per_atom": 74, "magnetic_order": "none"}, "notes_on_the_results": {"notes": ["Within 1.5 eV of the Fermi level the density of states, per eV and atom and averaged over about 0.1 eV, is highest (1.54) at −1.35 eV. Within 1.5 eV of the Fermi level it is lowest (0.37) at +0.05 eV."]}, "run_times": {"this_property": ["Our DFT code, r²SCAN single point with density of states (8 atoms, 384 k-points, 2,475-point k-mesh for the density of states): 14 s on 16 vCPUs (AMD EPYC)."]}}